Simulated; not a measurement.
{"formula": "HfRh6As4", "space_group": "P-6m2", "property": "plasma frequency and Fermi velocity", "method": {"name": "r²SCAN", "program": "The DFT code and BoltzTraP2 26.3.1", "known_error": "In our tests on 28 metals, its plasma frequencies missed the measured ones by 13% in the median and were mostly too high, most of all in the magnets Fe and FeSn, at 1.7 and 2.6 times the measured."}, "notes": ["BoltzTraP2 interpolated the bands from 666 irreducible k-points. The sums over the Fermi surface are at 300 K, without spin–orbit coupling. The plasma frequency is Drude's, unscreened. All electrons are taken to have one mean free path λ, which isn't calculated. Correlations that make electrons heavier are left out."], "structure": {"cell": {"a": 7.265, "c": 3.673}, "sites": [["Hf", "1a", 0, 0, 0], ["Rh", "3j", 0.5322, 0.4678, 0], ["Rh", "3k", 0.1858, 0.8142, 0.5], ["As", "1c", "1/3", "2/3", 0], ["As", "3k", 0.811, 0.189, 0.5]], "relaxed_in": "r²SCAN", "starting_structure": "a calculated one, made by putting other elements into a structure from the Materials Project or the Crystallography Open Database and relaxing it with the learned potential PET-OMat"}, "values": {"plasma_frequency_eV": 2.6, "rms_fermi_velocity_1e5_m_per_s": 2.89, "resistivity_times_mean_free_path_1e-16_ohm_m2": 22.7, "lowest_plasma_frequency_eV": 2.26, "highest_plasma_frequency_eV": 3.18, "resistivity_times_mean_free_path_along_best_axis_1e-16_ohm_m2": 15.3, "resistivity_times_mean_free_path_along_worst_axis_1e-16_ohm_m2": 29.9}, "ground_state": {"method": "r²SCAN", "program": "dft", "energy_above_hull_meV_per_atom": 79, "magnetic_order": "none"}, "notes_on_the_results": {"notes": ["The plasma frequency is 2.26 eV in the ab plane and 3.18 along c, with a root mean square of 2.60. On their own k-mesh, these sums have 0.47 states per eV and atom at the Fermi level.", "The resistivity times λ is 29.9 × 10⁻¹⁶ Ω m² in the ab plane and 15.3 along c, with a harmonic mean of 22.7."]}, "run_times": {"this_property": ["r²SCAN single point with band energies (11 atoms, 396 k-points, bands at 56 k-points): 23 s on 4 vCPUs (AMD EPYC).", "r²SCAN single point with band energies, 6 runs (11 atoms, 396 k-points): from 14 s (bands at 120 k-points) to 54 s (bands at 666 k-points) on 16 vCPUs (AMD EPYC), summing to 3.2 min.", "BoltzTraP2, band interpolation and Boltzmann transport, 4 runs (11 atoms, 5 bands): from 4 s (56 irreducible k-points) to 9 s (666 irreducible k-points) on 4 vCPUs (AMD EPYC), summing to 22 s.", "Together these used 54 vCPU-minutes."]}}